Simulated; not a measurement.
{"material": "amorphous SiO₂/largely crystalline HfO₂ with an oxide layer of 50% Gd and 50% Nb", "family": "dipole layers between amorphous silica and largely crystalline hafnia", "design": {"dopant": "Nb", "codopant": "Gd", "share": 50}, "added_cations_1e14_per_cm2": {"Gd": 3.63, "Nb": 3.63}, "method": "Learned potentials made this structure. NEP89 quenched the two films, and PET-MAD relaxed them, and then, with every mass set to 25 u, melted the middle of the stack at 5000 K, held it at 3200 K for 4.5 ps, cooled it to 1400 K in 9 ps and then to 100 K, and relaxed it. r²SCAN in VASP at 420 eV (PAW, Γ point, dipole correction) then relaxed it for up to 12 steps, towards 0.12 eV/Å. Atoms tagged 0 stayed where the potentials put them, and those tagged 2 moved as one body. A threshold shift is the vacuum step of a blank, which is the same stack with a layer of HfO₂, less this stack's. The learned potential is poor for open 4f shells, so it melted Y in place of Gd, and only the DFT relaxation tells the two apart. There Gd is trivalent, with its 4f electrons held in the core, so their levels are left out of the gap. Our DFT code has no PAW file of Eu, Gd or Yb with 4f in the core, so VASP calculated these cells. The undoped ones are our DFT code's.", "check_against_measurements": "This method missed its check: for six elements, differences between mean shifts were 0.32 V off, where 0.25 was allowed and predicting no change gives 0.44. That supports a large change's direction, and not its size. The other quantities are unchecked. Measured with Gd alone, in other stacks: about −0.35 V from a cap of unknown dose, though +0.11 V without the gate's silicon overlayer (Caraveo-Frescas et al., Applied Physics Letters, 2012). No measured shift was compared for Nb.", "limits": "There is no silicon channel, gate metal or fixed charge, and the layer was put at the interface by hand. The potentials have no explicit long-range electrostatics. PET-MAD's energies favour large dipoles more than r²SCAN's do, so it probably exaggerates differences between layers. The slab's free faces can set its gap. The melt's height is fixed by an assumed volume for each oxide, which the added thickness mostly repeats.", "note": "This is one small glass. Its step scatters from glass to glass by 0.6 to 1.2 V, depending on the layer, so only the mean of many is a prediction. A state's shares are of its weight inside VASP's PAW spheres, and another division would give other shares.", "zero_of_the_shifts": "The blank only adds HfO₂ to HfO₂, which should shift nothing, yet its vacuum step lies 0.26 ± 0.05 V from that of the stack with no layer, for an unknown cause. So the zero of these shifts is unsure by about that much, and those from the blank were mostly more negative than the measured ones. This layer's mean shift is negative from the blank and positive from the stack with no layer, so the calculation doesn't show which way it moves a threshold.", "threshold_shift_of_all_cells_V": {"mean": -0.213, "standard_error": 0.074, "cells": 127, "mean_from_the_stack_with_no_layer": 0.05}, "r2SCAN": {"vacuum_step_hafnia_less_silica_eV": -0.241, "slab_gap_eV": 2.545, "highest_filled_state_shares": {"O": 0.94, "Si": 0.0, "Hf": 0.05, "Nb": 0.0, "Gd": 0.0}, "lowest_empty_state_shares": {"O": 0.17, "Si": 0.0, "Hf": 0.05, "Nb": 0.77, "Gd": 0.0}, "threshold_shift_V": -1.381, "largest_force_left_eV_per_angstrom": 0.11, "dopants": {"Gd": {"effective_coordination_number": 5.51, "oxygen_bond_angstrom": 2.29, "share_of_its_oxygens_on_Si": 0.15, "share_of_its_oxygens_on_Hf": 0.75}, "Nb": {"effective_coordination_number": 5.24, "oxygen_bond_angstrom": 1.974, "share_of_its_oxygens_on_Si": 0.17, "share_of_its_oxygens_on_Hf": 0.7}}, "Si_O_Si_bridges": 44, "oxygens_on_one_Si": 8, "O_O_bonds": 0}, "structure_from_the_learned_potentials": {"cell_angstrom": [10.5, 10.5, 29.0], "elements": "O Si O Si O O O Si Si Si Si O O O O O O O Si O O O O O O O O Si Si O O O Si Si Si Si O O O O O Si O Si Si O O Si O O O Si Si Si O O Si O O O O O O O O O O Si Si O O Si O O O O Hf O Hf O Hf O O O O O O O Hf O O O O Hf O Hf Hf Hf Hf Hf O O O O O O O O Hf Hf O O O O O O O O Hf Hf O O Hf O Hf O O Hf O Hf O Hf O O Hf O Hf O Hf Hf O Hf O O O Nb O Nb Gd O O O O Gd Gd O Nb O O O O O Nb O O O Gd O", "tags": "111000110111011110001100110111010010110011110001111000000001000001000001122112111111121221121221221122221211112111222112122222222112112122121122111111111111111111111111", "positions_angstrom": [[0.874, 5.158, 11.487], [3.198, 2.517, 17.332], [6.656, 2.412, 9.75], [8.991, 2.382, 6.127], [5.299, 9.043, 7.026], [9.316, 6.219, 5.041], [2.518, 8.118, 15.692], [9.388, 1.974, 10.997], [4.609, 7.704, 7.609], [1.704, 6.52, 11.753], [6.509, 2.505, 11.354], [1.708, 9.629, 9.037], [9.418, 9.768, 7.389], [9.902, 3.34, 10.348], [7.382, 5.314, 9.782], [3.333, 6.435, 11.664], [4.168, 5.171, 9.499], [3.86, 3.095, 7.915], [1.38, 1.75, 6.486], [6.755, 5.609, 5.034], [0.094, 1.416, 11.926], [4.456, 7.683, 9.248], [10.026, 8.776, 5.04], [5.055, 3.831, 5.775], [8.996, 6.316, 19.093], [8.825, 1.061, 9.759], [8.08, 2.36, 7.481], [4.375, 6.519, 10.398], [0.368, 4.604, 10.028], [1.472, 7.386, 10.403], [10.437, 7.407, 7.239], [8.06, 2.184, 12.009], [5.292, 5.45, 5.707], [2.692, 6.386, 6.058], [2.462, 0.552, 9.022], [8.342, 5.941, 8.667], [5.746, 6.593, 11.25], [9.876, 5.632, 9.258], [0.071, 2.704, 6.4], [8.96, 0.892, 5.423], [1.746, 4.178, 9.28], [1.589, 0.748, 11.827], [6.26, 4.047, 11.757], [0.979, 8.889, 10.255], [9.948, 10.167, 5.89], [8.339, 5.241, 7.226], [8.464, 3.611, 5.208], [7.58, 1.5, 8.764], [1.237, 9.667, 11.645], [2.613, 1.011, 13.039], [5.389, 1.552, 11.972], [4.161, 2.634, 6.392], [5.199, 0.071, 7.541], [8.218, 5.172, 5.607], [0.951, 0.298, 5.888], [2.693, 2.35, 5.721], [10.4, 7.28, 5.608], [2.547, 5.174, 7.151], [3.906, 0.121, 8.52], [9.96, 8.784, 9.759], [8.208, 7.57, 8.508], [5.4, 6.366, 7.074], [3.919, 6.022, 5.024], [6.625, 0.3, 8.249], [1.715, 1.569, 8.05], [2.385, 1.225, 10.489], [4.995, 1.237, 6.415], [9.597, 8.398, 8.239], [3.162, 4.442, 8.479], [3.12, 7.67, 6.952], [1.366, 6.71, 5.206], [6.892, 5.475, 11.316], [5.589, 9.054, 16.573], [1.927, 9.68, 23.972], [1.928, 6.182, 23.976], [9.233, 1.085, 18.504], [2.408, 6.389, 17.439], [1.926, 2.679, 23.972], [0.696, 7.529, 14.989], [0.276, 9.592, 20.331], [4.578, 0.938, 19.719], [5.682, 5.988, 20.368], [0.692, 10.431, 17.762], [6.561, 4.521, 14.552], [1.006, 7.727, 17.847], [4.332, 4.432, 21.962], [5.603, 4.376, 18.377], [9.582, 4.438, 21.961], [3.078, 7.93, 23.548], [9.169, 7.126, 15.248], [7.749, 10.19, 16.17], [9.586, 7.93, 21.963], [1.305, 5.783, 15.744], [3.075, 0.93, 23.545], [6.853, 0.932, 22.159], [10.19, 4.55, 19.548], [0.492, 9.68, 22.443], [5.743, 6.182, 22.447], [4.757, 7.825, 19.714], [7.187, 5.664, 18.947], [9.579, 0.936, 21.96], [1.607, 4.432, 22.158], [9.619, 9.684, 23.911], [9.617, 2.684, 23.912], [0.564, 6.254, 20.345], [9.62, 6.182, 23.918], [9.59, 1.684, 15.688], [7.228, 5.863, 16.902], [10.248, 7.892, 19.339], [5.554, 4.654, 16.298], [6.857, 4.433, 22.156], [0.448, 2.769, 20.258], [4.016, 3.374, 16.257], [3.396, 5.904, 19.324], [4.329, 0.931, 21.962], [7.18, 6.181, 23.975], [4.37, 9.683, 23.92], [4.068, 1.112, 17.539], [5.84, 0.588, 16.444], [8.324, 0.932, 23.544], [2.623, 0.501, 19.478], [4.37, 6.179, 23.916], [8.329, 7.931, 23.546], [1.612, 7.931, 22.156], [3.075, 4.429, 23.546], [7.176, 2.684, 23.973], [6.86, 7.93, 22.158], [5.739, 2.683, 22.446], [7.178, 9.68, 23.973], [7.808, 2.436, 18.428], [1.18, 4.862, 18.128], [5.74, 9.68, 22.447], [7.962, 3.932, 19.752], [5.296, 9.664, 20.292], [0.49, 2.682, 22.443], [9.347, 3.728, 17.781], [8.327, 4.432, 23.546], [1.604, 0.931, 22.156], [0.634, 0.871, 19.556], [0.492, 6.183, 22.446], [5.378, 2.696, 20.383], [7.375, 8.063, 16.79], [4.334, 7.937, 21.965], [4.366, 2.681, 23.915], [6.898, 2.641, 16.571], [9.627, 0.021, 16.619], [0.092, 9.482, 15.407], [4.49, 0.539, 13.448], [4.568, 8.052, 14.906], [6.32, 0.966, 18.485], [4.014, 0.001, 15.261], [3.3, 3.153, 18.871], [9.165, 4.417, 14.698], [7.889, 2.575, 14.581], [2.603, 9.825, 17.118], [6.464, 7.636, 18.632], [7.979, 5.9, 14.367], [1.205, 7.192, 13.119], [7.982, 5.93, 12.445], [4.749, 9.336, 12.996], [4.268, 6.156, 16.294], [1.719, 2.215, 16.885], [4.349, 4.384, 19.876], [6.066, 1.24, 14.474], [3.518, 8.237, 18.304], [6.658, 7.289, 14.84], [0.315, 3.823, 16.29], [8.998, 8.732, 17.825]]}, "structure_after_r2SCAN": {"cell_angstrom": [10.5, 10.5, 29.0], "elements": "O Si O Si O O O Si Si Si Si O O O O O O O Si O O O O O O O O Si Si O O O Si Si Si Si O O O O O Si O Si Si O O Si O O O Si Si Si O O Si O O O O O O O O O O Si Si O O Si O O O O Hf O Hf O Hf O O O O O O O Hf O O O O Hf O Hf Hf Hf Hf Hf O O O O O O O O Hf Hf O O O O O O O O Hf Hf O O Hf O Hf O O Hf O Hf O Hf O O Hf O Hf O Hf Hf O Hf O O O Nb O Nb Gd O O O O Gd Gd O Nb O O O O O Nb O O O Gd O", "tags": "111000110111011110001100110111010010110011110001111000000001000001000001122112111111121221121221221122221211112111222112122222222112112122121122111111111111111111111111", "positions_angstrom": [[0.915, 5.1, 11.458], [3.543, 2.028, 17.09], [6.659, 2.429, 9.679], [8.991, 2.382, 6.127], [5.299, 9.043, 7.026], [9.316, 6.219, 5.041], [2.889, 7.649, 15.496], [9.39, 1.954, 10.94], [4.609, 7.704, 7.609], [1.738, 6.463, 11.749], [6.467, 2.522, 11.275], [1.72, 9.603, 9.045], [9.418, 9.768, 7.389], [9.933, 3.295, 10.279], [7.323, 5.305, 9.706], [3.376, 6.412, 11.668], [4.168, 5.186, 9.485], [3.86, 3.095, 7.915], [1.38, 1.75, 6.486], [6.755, 5.609, 5.034], [0.051, 1.396, 11.941], [4.482, 7.684, 9.249], [10.026, 8.776, 5.04], [5.055, 3.831, 5.775], [9.369, 5.89, 18.79], [8.836, 1.024, 9.715], [8.08, 2.36, 7.481], [4.416, 6.519, 10.402], [0.373, 4.584, 10.008], [1.5, 7.355, 10.411], [10.437, 7.407, 7.239], [8.033, 2.193, 11.894], [5.292, 5.45, 5.707], [2.692, 6.386, 6.058], [2.452, 0.537, 9.024], [8.342, 5.941, 8.667], [5.792, 6.596, 11.266], [9.863, 5.624, 9.276], [0.071, 2.704, 6.4], [8.96, 0.892, 5.423], [1.741, 4.168, 9.245], [1.567, 0.718, 11.85], [6.148, 4.051, 11.638], [0.992, 8.853, 10.264], [9.948, 10.167, 5.89], [8.339, 5.241, 7.226], [8.464, 3.611, 5.208], [7.586, 1.489, 8.745], [1.2, 9.646, 11.648], [2.615, 0.964, 13.04], [5.353, 1.545, 11.844], [4.161, 2.634, 6.392], [5.199, 0.071, 7.541], [8.218, 5.172, 5.607], [0.951, 0.298, 5.888], [2.693, 2.35, 5.721], [10.4, 7.28, 5.608], [2.547, 5.174, 7.151], [3.906, 0.121, 8.52], [9.976, 8.757, 9.757], [8.208, 7.57, 8.508], [5.4, 6.366, 7.074], [3.919, 6.022, 5.024], [6.625, 0.3, 8.249], [1.715, 1.569, 8.05], [2.326, 1.205, 10.49], [4.995, 1.237, 6.415], [9.597, 8.398, 8.239], [3.162, 4.442, 8.479], [3.12, 7.67, 6.952], [1.366, 6.71, 5.206], [6.91, 5.431, 11.266], [5.828, 8.68, 16.239], [2.421, 9.206, 23.636], [2.422, 5.708, 23.64], [9.599, 0.721, 18.303], [2.787, 5.936, 17.166], [2.419, 2.206, 23.636], [0.935, 7.16, 15.06], [0.755, 9.08, 20.059], [5.016, 0.454, 19.431], [6.147, 5.537, 20.032], [0.983, 9.87, 17.683], [6.846, 4.071, 14.276], [1.204, 7.185, 17.383], [4.826, 3.959, 21.627], [6.032, 3.9, 18.034], [10.076, 3.964, 21.626], [3.572, 7.457, 23.212], [9.384, 6.827, 15.164], [8.046, 9.762, 15.866], [10.079, 7.456, 21.627], [1.658, 5.343, 15.475], [3.568, 0.457, 23.209], [7.347, 0.459, 21.823], [10.574, 4.11, 19.252], [0.986, 9.206, 22.107], [6.237, 5.708, 22.111], [5.118, 7.351, 19.402], [7.585, 5.238, 18.545], [10.072, 0.463, 21.624], [2.101, 3.959, 21.822], [10.112, 9.21, 23.575], [10.11, 2.211, 23.576], [0.974, 5.826, 19.99], [10.114, 5.708, 23.582], [9.894, 1.273, 15.51], [7.573, 5.383, 16.491], [10.61, 7.466, 19.01], [5.828, 4.174, 16.0], [7.351, 3.96, 21.821], [0.881, 2.349, 19.953], [4.304, 2.876, 15.956], [3.826, 5.453, 19.024], [4.822, 0.458, 21.626], [7.673, 5.708, 23.64], [4.863, 9.209, 23.584], [4.47, 0.671, 17.311], [6.154, 0.18, 16.155], [8.818, 0.459, 23.208], [3.027, 0.1, 19.218], [4.863, 5.706, 23.58], [8.822, 7.457, 23.211], [2.106, 7.458, 21.82], [3.568, 3.956, 23.21], [7.67, 2.21, 23.638], [7.353, 7.457, 21.822], [6.233, 2.209, 22.11], [7.672, 9.207, 23.637], [8.14, 2.042, 18.142], [1.593, 4.367, 17.842], [6.234, 9.207, 22.111], [8.344, 3.532, 19.439], [5.721, 9.173, 19.955], [0.983, 2.209, 22.107], [9.69, 3.325, 17.478], [8.82, 3.959, 23.21], [2.097, 0.458, 21.82], [1.042, 0.417, 19.371], [0.985, 5.709, 22.111], [5.863, 2.21, 20.043], [7.633, 7.717, 16.443], [4.828, 7.464, 21.629], [4.86, 2.208, 23.579], [7.188, 2.21, 16.299], [9.924, -0.384, 16.505], [0.549, 9.166, 15.312], [4.551, 0.368, 13.26], [4.806, 7.726, 14.467], [6.733, 0.492, 18.17], [4.223, -0.33, 15.031], [3.686, 2.708, 18.595], [9.498, 4.04, 14.443], [8.215, 2.13, 14.336], [2.901, 9.426, 16.867], [6.739, 7.139, 18.21], [8.258, 5.496, 14.257], [1.245, 7.086, 13.117], [8.119, 5.704, 12.304], [4.714, 9.196, 12.601], [4.573, 5.668, 16.05], [2.067, 1.624, 16.693], [4.782, 3.922, 19.578], [6.305, 0.83, 14.195], [3.741, 7.774, 18.117], [6.882, 6.946, 14.577], [0.726, 3.342, 15.993], [9.245, 8.348, 17.605]]}, "run_times": ["melt and quench of 2 cells with the learned potential PET-MAD, 64 runs (168 atoms): 2,176 to 6,065 s each on 4 vCPUs (AMD EPYC, Intel Xeon).", "r²SCAN relaxation in VASP, 128 runs (168 atoms): 936 to 8,833 s each on 16 vCPUs (AMD EPYC, Intel Xeon).", "HSE06 single point in VASP, 4 runs (168 atoms): 1,689 to 2,091 s each on 16 vCPUs (AMD EPYC)."]}